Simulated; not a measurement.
{"formula": "V6CrRh", "space_group": "Cmmm", "property": "Bader charges", "method": {"name": "r²SCAN, with Bader's analysis of the density", "program": "our DFT code", "known_error": "In our tests on over 100 crystals, our DFT code's and VASP's mean charges of an element differed by 0.01 e in the median, and by about 0.3 e at most, in perchlorates, where our DFT code's match a calculation with all the electrons."}, "notes": ["Sites are numbered by element in the order of the structure's list, and are given only where an element's atoms differ by 0.05 e or more.", "A Bader charge is not an oxidation state: in a salt it's usually smaller, and in an alloy it also counts how the atoms share the space.", "Our own script averages the atoms' charges, and gives any maximum of the density on a bond between two like atoms of a non-metal or metalloid to those atoms.", "Electrons between the atoms, as in an electride, count as an atom's unless the density has a maximum there.", "The remaining notes are on the crystal's structure and ground state.", "r²SCAN puts the magnetic metals Cr, Fe and Co too low in energy beside many of their compounds, so one that has been made can seem unstable, most of all where that element is among its competing phases."], "caution": "The crystal's structure or ground state is in some doubt; see the notes after the results.", "values": {"mean_charges_e": {"V": 0.38, "Cr": -0.44, "Rh": -1.84}, "charges_of_unlike_sites_e": {"V1": 0.47, "V2": 0.45, "V3": 0.21}, "mean_basin_volumes_Å3": {"V": 11.7, "Cr": 13.7, "Rh": 19.8}}, "structure": {"cell": {"a": 5.921, "b": 8.476, "c": 4.133}, "sites": [["V", "4e", 0.25, 0.25, 0], ["V", "4h", 0.2381, 0, 0.5], ["V", "4j", 0, 0.2487, 0.5], ["Cr", "2a", 0, 0, 0], ["Rh", "2b", 0.5, 0, 0]], "relaxed_in": "r²SCAN", "starting_structure": "a calculated one from the Alexandria database"}, "ground_state": {"method": "r²SCAN", "program": "our DFT code", "energy_above_hull_meV_per_atom": 23, "magnetic_order": "antiferromagnetic", "kind_of_order_is_decided_in_this_method": false}, "notes_on_the_results": {"notes": ["The remaining notes are on the crystal's structure and ground state.", "The magnetic order is undecided, since the lowest states are too close to rank with confidence. Only some starts reach its moments, and DFT often gives such a metal moments that the real one lacks, so this one's may not be real.", "In its magnetic order, a distortion strains the crystal by up to 0.6%, which is averaged out in the structure that is given."]}, "run_times": {"this_property": ["Our DFT code, r²SCAN single point with Bader charges (16 atoms, 432 k-points, spin-polarised): 3.2 min on 16 vCPUs (AMD EPYC)."]}}